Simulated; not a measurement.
{"formula": "Sr2MgZrS5", "space_group": "Cmc2_1", "property": "spontaneous polarisation and its reversal", "method": {"name": "r²SCAN, by the Berry phase along a path from a relaxed non-polar structure, at 0 K", "program": "The DFT code, with our own scripts for that structure, the path, the branch and the barrier", "known_error": "In our tests on 22 ferroelectric phases, the polarisation at 0 K was typically 28% from the one measured at finite temperature and usually too high, by half or more in all five with barriers under 5 meV per atom. At worst it was 6.6 times the measured one in SrBi₂Ta₂O₉ and 3.5 times in Sn₂P₂S₆, or 1.9 and 2.3 times other published values, which we took up only after seeing those misses. No measurement tests the barrier or the field."}, "notes": ["The polarisation is the change from the reference, a non-polar structure halfway to the reversed crystal, on the one branch that the Berry phase follows over 6 points of a path from there to the crystal, which are interpolated and not relaxed. It is the charge that this route carries, and one that moves other atoms, or turns whole molecules, can give another size or the opposite sign.", "The reference was relaxed with its symmetry held, and is given with its own axes, origin and order of sites.", "The ideal field comes from the path's steepest slope of the energy against the polarisation, with the whole crystal turning over at once. Real crystals switch at far lower fields, by moving the walls between domains, if they don't break down first.", "Of two far references that were found, DFT was given only the one that a learned potential, PET-OMat, chose after relaxing each itself. No value here is the potential's.", "References were sought only in the crystal's primitive cell. An antipolar order that needs a larger cell wasn't tried, and could lie far lower, even below the crystal.", "The remaining notes are on the crystal's structure and ground state.", "The gap in r²SCAN is typically 20 to 30% too narrow, by our tests."], "caution": "Some of these results are doubtful; see the notes after them.", "structure": {"cell": {"a": 3.95, "b": 16.83, "c": 12.851}, "sites": [["Sr", "4a", 0, 0.0946, 0], ["Sr", "4a", 0, 0.1305, 0.3636], ["Mg", "4a", 0, 0.4486, 0.219], ["Zr", "4a", 0, 0.2196, 0.6451], ["S", "4a", 0, 0.0668, 0.6127], ["S", "4a", 0, 0.2731, 0.0075], ["S", "4a", 0, 0.3004, 0.2752], ["S", "4a", 0, 0.3667, 0.6712], ["S", "4a", 0, 0.4986, 0.8897]], "relaxed_in": "r²SCAN", "starting_structure": "a calculated one from the Alexandria database"}, "values": {"spontaneous_polarisation_μC_per_cm2": 34.0, "switching_barrier_upper_bound_meV_per_atom": 32.8, "polar_well_depth_upper_bound_meV_per_atom": 31.7, "ideal_switching_field_upper_bound_MV_per_cm": 30.7, "its_components_along_the_axes_μC_per_cm2": {"c": 34.0}, "quanta_between_branches_μC_per_cm2": {"c": 48.2}, "shifts_along_the_polarisation_Å": {"Sr1": 1.0, "Sr2": 0.04, "Mg": 1.0, "Zr": 0.05, "S1": -0.37, "S2": 0.13, "S3": -0.13, "S4": 0.38, "S5": -0.02}, "reference_band_gap_eV": 0.62, "reference_energy_above_the_crystal_meV_per_atom": 31.7, "reference_structure": {"space_group": "Cmcm", "cell": {"a": 3.985, "b": 17.932, "c": 11.53}, "sites": [["Sr", "8f", 0, 0.3816, 0.0306], ["Mg", "4c", 0, 0.0099, 0.25], ["Zr", "4c", 0, 0.727, 0.25], ["S", "4a", 0, 0, 0], ["S", "4c", 0, 0.5835, 0.25], ["S", "4c", 0, 0.8698, 0.25], ["S", "8f", 0, 0.2182, 0.1062]]}}, "ground_state": {"method": "r²SCAN", "program": "dft", "energy_above_hull_meV_per_atom": 36, "magnetic_order": "none"}, "notes_on_the_results": {"notes": ["The shifts of the crystal's sites run from the reference to the crystal, and are measured from the mean of the S atoms. The largest shift in any direction is 1.22 Å, of Mg.", "The path has a hump, 46% of the way from the crystal to the reference. It may be far smaller or absent on a better path, and another route could be easier. Without the hump, the barrier would be the reference's own height.", "The path has a gap at every point that was calculated.", "The search went on to far references, which take a large shear, or a shift of over 1.2 Å for some atom or 0.56 Å as a root mean square. Their paths' values are printed only for comparison, since a real crystal may well not switch by so long a route.", "A far one, in space group Cccm, lies 152 meV per atom above the crystal. Its unrelaxed path's barrier is 152 meV per atom, and it carries 34.0 μC/cm²."]}, "run_times": {"this_property": ["r²SCAN relaxation (18 atoms, 24 k-points, 10 steps): 46 s on 4 vCPUs (Intel Xeon).", "r²SCAN relaxation, 4 runs (18 atoms): from 15 s (81 k-points, 3 steps) to 18 s (120 k-points, 2 steps) on 16 vCPUs (Intel Xeon), summing to 65 s.", "r²SCAN single point (18 atoms, 120 k-points): 31 s on 4 vCPUs (Intel Xeon).", "r²SCAN single point with band energies, 3 runs (18 atoms): from 10 s (81 k-points, bands at 18 k-points) to 19 s (81 k-points, bands at 86 k-points) on 16 vCPUs (Intel Xeon), summing to 47 s.", "r²SCAN single point with band energies (18 atoms, 24 k-points, bands at 20 k-points): 34 s on 4 vCPUs (Intel Xeon).", "r²SCAN single point with Berry-phase polarisation, 16 runs (18 atoms): from 8 s (147 k-points) to 27 s (98 k-points) on 16 vCPUs, summing to 4.6 min.", "r²SCAN single point with Berry-phase polarisation (18 atoms, 98 k-points): 65 s on 4 vCPUs (Intel Xeon).", "The learned potential PET-OMat, screening of polarisation-switching paths (18 atoms, 2 paths): 17 s on 4 vCPUs (AMD EPYC).", "Together these used 1.9 vCPU-hours."]}}